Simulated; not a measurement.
{"subject": "A step of wet etching: the Si–Si bond of SiH(OSiH₃)₂–SiH₃, attacked in water by OH⁻, with 3 further water molecules", "context": "The cluster is a free molecule that stands for one site of silicon's native oxide, with no lattice to hold it. The etchant is met in TMAH, KOH and ammonia baths. Clusters and etchants are crossed systematically, so this needn't be a workable etch, and one step's rate isn't a film's etch rate.", "cluster_smiles": "[SiH3]O[SiH:1](O[SiH3])[SiH3:2]", "etchant_smiles": "[OH-:3]", "numbered_atoms": "1 is the centre, 2 leaves it, and 3 or an atom like it attacks. Protons on N, O, S and halogens are free to move, so the names are of the starting forms.", "total_charge": -1, "method": {"search": "A learned potential (OrbMol-v2), with a correction for the solvent that we fitted to DFT, searched at random for the complexes, intermediates and saddles, with protons passing directly or by way of the other molecules. It kept only paths on which the named etchant breaks the named bond, though a water may bind the centre too, and which leave the cluster's other bonds whole. So an attack by another of the molecules, on another bond or on a capping group may be faster. Most of that search ran on a quicker network that we taught to copy the potential, which then refined the lowest. All structures are closed shells, so no path by way of radicals, or of the solid's own electrons and holes, was searched.", "structures_and_vibrations": "B3LYP-D4 in PySCF, in a C-PCM continuum of water with SMD's radii (but at least 2 Å for metals), then converged the lowest candidates, followed each saddle downhill to both its ends by relaxations in short steps, and gave the vibrations, by differences of its forces. Its basis is def2-SVP on H to F, and def2-TZVP on heavier atoms without the main groups' f functions, with diffuse functions on N, chalcogens and halogens. Every structure, vibration and energy here is from DFT or beyond. ", "energies": "Final energies are single points by PySCF, in the def2-TZVPD basis with density fitting, in SMD's continuum of water at 25 °C, with SMD18's radii for Br and I and at least 2 Å for each metal. Elements past Kr have def2's scalar-relativistic core potentials, and there is no other relativity, no spin–orbit coupling and no counterpoise correction. The second continuum is C-PCM, with 1.2 times the van der Waals radii (1.32 Å for H, and at least 2.4 Å for metals) and no surface tensions. The values in a vacuum are on the same structures. There most ions with two or more negative charges don't bind their last electrons, which only the basis holds in. CCSD(T) is a composite estimate of its basis limit in a vacuum, with ωB97M-V's solvation energy added: Hartree–Fock in quadruple zeta, MP2's correlation extrapolated from triple and quadruple zeta (both by PySCF), and Psi4's DLPNO-CCSD(T) less its local MP2 in triple zeta, with its normal cut-offs, but for a tight one on pairs and looser ones on triples. The bases are jun-cc-pV(n+d)Z for H, B to F and Al to Cl, cc-pwCVnZ for the d block, and aug-cc-pwCVnZ less its highest diffuse shell for the heavier p block, with core potentials from Cu on. The d block's outer cores and the heavier p block's d shells are correlated, and other cores are frozen. On 14 small reactions of ours, the local approximation was 0.014 eV (0.6% of their mean size) from canonical CCSD(T) on average, and at most 0.04 eV (3%), and bound every complex a little too weakly.", "charges_and_bond_orders": "Charges, Wiberg's bond orders (both in intrinsic atomic orbitals) and frontier levels are ωB97M-V's in SMD. Atoms are numbered by their lines in that point's own structure, and angles are in degrees.", "free_energies": "A free energy adds to each method's energy the zero-point and thermal terms of a rigid rotor and harmonic oscillator, with Grimme's free-rotor entropy for soft modes, at 1 mol/L. Each state is the lowest arrangement that was found for it, with no symmetry number or entropy of conformers, so values are for one bond. Changes of conformer and of hydrogen bonds, the moves of protons away from an intermediate's centre or within the reactants' and products' complexes, and a metal's uptake of water are all taken to be fast.", "barriers_and_rates": "The barrier is the largest rise in free energy along the path, from the separate reactants, their complex, or any intermediate that is reached before that rise's top. B3LYP-D4, with estimated thermal terms, judges which minima off the path are so reached. But where such a minimum seemed deep enough to raise the barrier, and its way in lay within about 30 kJ/mol of that top, ωB97M-V at 25 °C settles it for all methods. Every method's barrier is along the path that is lowest by ωB97M-V, which needn't be its own lowest. Rates are Eyring's, with no tunnelling or recrossing. The continuum is that of pure water at 25 °C at every temperature, which is a rough stand-in for a hot or concentrated bath, and its own entropy is counted in the energy. Bringing molecules together costs a gas's entropy here, so a barrier from the separate reactants probably grows too fast with temperature, by roughly 15 kJ/mol in 100 K, and these rates give no reliable activation energy."}, "known_errors": "These calculations missed their check against measurements, in every method. On 31 measured rates of molecules in water, ωB97M-V's barriers are 13 kJ/mol (17%) off on average, which is over a hundredfold in rate. It orders 49 of 53 clearly different pairs of molecules' rates rightly, but its differences are about as far off as the measured ones are large. Against 19 etch rates of Si, Ge and their compounds, each taken as one site's barrier, it's 27 kJ/mol (30%) off, and orders only 16 of 21 clear pairs rightly, so it doesn't predict selectivities. Its 22 activation energies are 30 kJ/mol (51%) too low on average. No molecule tested an oxidation, fluoride's attack on Si, or any bond of Si or Ge but Si–O, and nothing tested HfO₂, ZrO₂, a low-k film or any III–V compound but AlN. For Si–Si and Si–H bonds, ωB97M-V's barriers are 4 kJ/mol (5%) off on average against five etch rates of silicon, in baths with no oxidant. Water's own path also runs in such a bath, so a barrier above water's doesn't mean that this etchant slows the step. In our own tests, three new searches in place of the one, with an earlier and less thorough way of following them up, moved 102 barriers by 4 kJ/mol (6%) on average, 13 of them by over 10, and by at most 26. Converging and vibrating the structures again in a triple-zeta basis on every atom moved 21 smaller cases' barriers by 1.2 kJ/mol (1.4%) on average, and by at most 4. The forces leave out the grid's response. Adding it, on a finer grid, moved 34 structures' free energies by 0.3 kJ/mol on average (0.4% of a typical barrier), and by at most 3.", "separate_reactants": {"about": "The zero of every level is the cluster alone at 1 mol/L, and the etchant together with its waters at 1 mol/L, each in the continuum.", "cluster": {"centre": "Si3", "centre's_charge": 1.24, "centre's_neighbours": [{"atoms": "Si3–Si4", "group": "SiH₃, which leaves", "length_ang": 2.351, "bond_order": 0.93, "charge": 0.31}, {"atoms": "Si3–O2", "group": "O(Si)", "length_ang": 1.641, "bond_order": 0.73, "charge": -1.01, "hydrogen_bonds_accepted": 0, "angle_from_the_leaving_atom": 110}, {"atoms": "Si3–O5", "group": "O(Si)", "length_ang": 1.641, "bond_order": 0.73, "charge": -1.01, "hydrogen_bonds_accepted": 0, "angle_from_the_leaving_atom": 110}, {"atoms": "Si3–H10", "group": "H", "length_ang": 1.479, "bond_order": 0.88, "charge": -0.18, "angle_from_the_leaving_atom": 114}], "highest_filled_eV": -9.711, "lowest_empty_eV": 0.897}, "etchant_with_its_waters": {"molecules": "OH⁻ + 3 H₂O", "highest_filled_eV": -9.85}}, "mechanism": "associative: the centre takes a new group, and the bond breaks afterwards", "lowest_path_found": [{"point": "saddle 1", "what": "Between the two ends of its descents, Si3–O7 forms and H26 moves from O7 to O10.", "unstable_mode_per_cm": "692i", "that_mode_mostly_changes": ["O10–H26", "O7–H26"], "free_energy_at_25_C_kJ_per_mol": {"ωB97M-V": 35.7, "PBE0-D3(BJ)": 40.1, "r²SCAN-D4": 31.1, "LC-ωPBE-D3(BJ)": 41.9, "ωB97M-V in C-PCM": 34.1}, "energy_without_thermal_terms_by_ωB97M-V_kJ_per_mol": -27.7, "centre": "Si3", "centre's_charge": 1.22, "centre's_neighbours": [{"atoms": "Si3–Si6", "group": "SiH₃, which leaves", "length_ang": 2.338, "bond_order": 0.93, "charge": 0.33}, {"atoms": "Si3–O2", "group": "O(Si)", "length_ang": 1.673, "bond_order": 0.67, "charge": -1.02, "hydrogen_bonds_accepted": 0, "angle_from_the_leaving_atom": 106}, {"atoms": "Si3–O4", "group": "O(Si)", "length_ang": 1.652, "bond_order": 0.71, "charge": -1.01, "hydrogen_bonds_accepted": 0, "angle_from_the_leaving_atom": 112}, {"atoms": "Si3–O7", "group": "OH₂", "length_ang": 2.621, "bond_order": 0.11, "charge": -0.83, "hydrogen_bonds_accepted": 1, "angle_from_the_leaving_atom": 74}, {"atoms": "Si3–H14", "group": "H", "length_ang": 1.474, "bond_order": 0.87, "charge": -0.18, "angle_from_the_leaving_atom": 118}], "other_changing_bonds": [{"atoms": "O7–H26", "length_ang": 1.17, "bond_order": 0.47}, {"atoms": "O10–H26", "length_ang": 1.261, "bond_order": 0.39}]}, {"point": "intermediate 1", "what": "an adduct", "molecules": "Si₄H₁₁O₃⁻ + 3 H₂O", "free_energy_at_25_C_kJ_per_mol": {"ωB97M-V": -6.7, "PBE0-D3(BJ)": 1.2, "r²SCAN-D4": -3.7, "LC-ωPBE-D3(BJ)": 0.9, "ωB97M-V in C-PCM": -5.6}, "energy_without_thermal_terms_by_ωB97M-V_kJ_per_mol": -85.5, "centre": "Si3", "centre's_charge": 1.22, "centre's_neighbours": [{"atoms": "Si3–Si6", "group": "SiH₃, which leaves", "length_ang": 2.351, "bond_order": 0.9, "charge": 0.28}, {"atoms": "Si3–O2", "group": "O(Si)", "length_ang": 1.804, "bond_order": 0.5, "charge": -1.02, "hydrogen_bonds_accepted": 1, "angle_from_the_leaving_atom": 94}, {"atoms": "Si3–O4", "group": "O(Si)", "length_ang": 1.851, "bond_order": 0.46, "charge": -1.02, "hydrogen_bonds_accepted": 1, "angle_from_the_leaving_atom": 86}, {"atoms": "Si3–O10", "group": "OH", "length_ang": 1.702, "bond_order": 0.68, "charge": -0.88, "hydrogen_bonds_accepted": 1, "angle_from_the_leaving_atom": 120}, {"atoms": "Si3–H14", "group": "H", "length_ang": 1.5, "bond_order": 0.81, "charge": -0.23, "angle_from_the_leaving_atom": 122}], "imaginary_modes_counted_as_real_per_cm": ["75i"]}, {"point": "saddle 2", "what": "Between the two ends of its descents, Si3–Si6 breaks.", "unstable_mode_per_cm": "106i", "that_mode_mostly_changes": ["Si3–Si6"], "free_energy_at_25_C_kJ_per_mol": {"ωB97M-V": 9.5, "PBE0-D3(BJ)": 19.3, "r²SCAN-D4": 16.5, "LC-ωPBE-D3(BJ)": 30.1, "ωB97M-V in C-PCM": 4.0}, "energy_without_thermal_terms_by_ωB97M-V_kJ_per_mol": -66.6, "centre": "Si3", "centre's_charge": 1.53, "centre's_neighbours": [{"atoms": "Si3–Si6", "group": "SiH₃, which leaves", "length_ang": 2.947, "bond_order": 0.36, "charge": -0.17}, {"atoms": "Si3–O2", "group": "O(Si)", "length_ang": 1.695, "bond_order": 0.61, "charge": -1.01, "hydrogen_bonds_accepted": 1, "angle_from_the_leaving_atom": 170}, {"atoms": "Si3–O4", "group": "O(Si)", "length_ang": 1.651, "bond_order": 0.7, "charge": -1.01, "hydrogen_bonds_accepted": 0, "angle_from_the_leaving_atom": 89}, {"atoms": "Si3–O9", "group": "OH", "length_ang": 1.67, "bond_order": 0.7, "charge": -0.87, "hydrogen_bonds_accepted": 1, "angle_from_the_leaving_atom": 86}, {"atoms": "Si3–H14", "group": "H", "length_ang": 1.471, "bond_order": 0.82, "charge": -0.2, "angle_from_the_leaving_atom": 72}]}, {"point": "intermediate 2", "what": "an intermediate with the bond broken and a new group on the centre", "molecules": "Si₃H₈O₃ + SiH₃⁻ + 3 H₂O", "free_energy_at_25_C_kJ_per_mol": {"ωB97M-V": -20.9, "PBE0-D3(BJ)": -8.9, "r²SCAN-D4": -15.1, "LC-ωPBE-D3(BJ)": 4.1, "ωB97M-V in C-PCM": -26.1}, "energy_without_thermal_terms_by_ωB97M-V_kJ_per_mol": -94.8, "centre": "Si3", "centre's_charge": 1.68, "centre's_neighbours": [{"atoms": "Si3–Si6", "group": "SiH₃, which leaves", "length_ang": 4.466, "bond_order": 0, "charge": -0.31}, {"atoms": "Si3–O2", "group": "O(Si)", "length_ang": 1.629, "bond_order": 0.73, "charge": -1.02, "hydrogen_bonds_accepted": 0, "angle_from_the_leaving_atom": 65}, {"atoms": "Si3–O4", "group": "O(Si)", "length_ang": 1.63, "bond_order": 0.72, "charge": -1.02, "hydrogen_bonds_accepted": 0, "angle_from_the_leaving_atom": 66}, {"atoms": "Si3–O7", "group": "OH", "length_ang": 1.631, "bond_order": 0.78, "charge": -0.92, "hydrogen_bonds_accepted": 1, "angle_from_the_leaving_atom": 84}, {"atoms": "Si3–H14", "group": "H", "length_ang": 1.469, "bond_order": 0.85, "charge": -0.21, "angle_from_the_leaving_atom": 169}]}, {"point": "saddle 3", "what": "Between the two ends of its descents, H25 moves from O9 to Si6.", "unstable_mode_per_cm": "573i", "that_mode_mostly_changes": ["Si6–H25", "O9–H25"], "free_energy_at_25_C_kJ_per_mol": {"ωB97M-V": -21.6, "PBE0-D3(BJ)": -13.1, "r²SCAN-D4": -24.1, "LC-ωPBE-D3(BJ)": -0.5, "ωB97M-V in C-PCM": -25.9}, "energy_without_thermal_terms_by_ωB97M-V_kJ_per_mol": -81.3, "note": "By ωB97M-V, with the thermal terms, it lies under a neighbouring minimum, and so is no barrier from that side.", "centre": "Si3", "centre's_charge": 1.67, "centre's_neighbours": [{"atoms": "Si3–Si6", "group": "SiH₃, which leaves", "length_ang": 4.109, "bond_order": 0, "charge": -0.13}, {"atoms": "Si3–O2", "group": "O(Si)", "length_ang": 1.635, "bond_order": 0.73, "charge": -1.01, "hydrogen_bonds_accepted": 0, "angle_from_the_leaving_atom": 147}, {"atoms": "Si3–O4", "group": "O(Si)", "length_ang": 1.636, "bond_order": 0.72, "charge": -1.01, "hydrogen_bonds_accepted": 0, "angle_from_the_leaving_atom": 78}, {"atoms": "Si3–O9", "group": "OH", "length_ang": 1.627, "bond_order": 0.78, "charge": -0.93, "hydrogen_bonds_accepted": 2, "angle_from_the_leaving_atom": 42}, {"atoms": "Si3–H14", "group": "H", "length_ang": 1.471, "bond_order": 0.84, "charge": -0.21, "angle_from_the_leaving_atom": 100}], "other_changing_bonds": [{"atoms": "Si6–H25", "length_ang": 1.962, "bond_order": 0.41}, {"atoms": "O9–H25", "length_ang": 1.136, "bond_order": 0.49}]}, {"point": "the products' complex", "molecules": "Si₃H₇O₃⁻ + SiH₄ + 3 H₂O", "free_energy_at_25_C_kJ_per_mol": {"ωB97M-V": -137.9, "PBE0-D3(BJ)": -112.9, "r²SCAN-D4": -129.6, "LC-ωPBE-D3(BJ)": -122.4, "ωB97M-V in C-PCM": -135.1}, "energy_without_thermal_terms_by_ωB97M-V_kJ_per_mol": -196.6, "centre": "Si3", "centre's_charge": 1.62, "centre's_neighbours": [{"atoms": "Si3–Si6", "group": "SiH₄, which leaves", "length_ang": 4.052, "bond_order": 0, "charge": 0.57}, {"atoms": "Si3–O2", "group": "O(Si)", "length_ang": 1.655, "bond_order": 0.68, "charge": -1.02, "hydrogen_bonds_accepted": 0}, {"atoms": "Si3–O4", "group": "O(Si)", "length_ang": 1.656, "bond_order": 0.69, "charge": -1.02, "hydrogen_bonds_accepted": 0}, {"atoms": "Si3–O7", "group": "O", "length_ang": 1.589, "bond_order": 0.94, "charge": -1.04, "hydrogen_bonds_accepted": 3}, {"atoms": "Si3–H14", "group": "H", "length_ang": 1.477, "bond_order": 0.82, "charge": -0.23}], "imaginary_modes_counted_as_real_per_cm": ["15i"]}], "barrier": {"at_25_C_kJ_per_mol": {"ωB97M-V": 35.7, "PBE0-D3(BJ)": 40.1, "r²SCAN-D4": 31.1, "LC-ωPBE-D3(BJ)": 41.9, "ωB97M-V in C-PCM": 34.1}, "range_over_the_methods_kJ_per_mol": 10.8, "that_range_as_percent_of_ωB97M-V's_barrier": 30, "by_ωB97M-V_it_runs": "from the separate reactants to saddle 1", "its_parts_by_ωB97M-V_kJ_per_mol": {"energy_in_a_vacuum": -80.9, "the_continuum": 53.2, "zero_point_energy": 4.2, "thermal_enthalpy": -3.2, "minus_T_times_entropy": 62.5}, "the_same_rise_by_the_structures'_B3LYP-D4_kJ_per_mol": 44.4}, "rates": [{"celsius": 25, "barrier_by_ωB97M-V_kJ_per_mol": 35.7, "log10_of_the_rate_per_second_with_1_mol_per_L_of_etchant": {"ωB97M-V": 6.5, "PBE0-D3(BJ)": 5.8, "r²SCAN-D4": 7.3, "LC-ωPBE-D3(BJ)": 5.5, "ωB97M-V in C-PCM": 6.8}, "log10_of_the_dilute_rate_constant_from_the_separate_reactants_by_ωB97M-V_L_per_mol_s": 6.5}, {"celsius": 80, "barrier_by_ωB97M-V_kJ_per_mol": 46.7, "log10_of_the_rate_per_second_with_1_mol_per_L_of_etchant": {"ωB97M-V": 6.0, "PBE0-D3(BJ)": 5.3, "r²SCAN-D4": 6.6, "LC-ωPBE-D3(BJ)": 5.0, "ωB97M-V in C-PCM": 6.2}}], "no_reactants'_complex": "By ωB97M-V at 25 °C, the lowest that was found lies above both the separate reactants and a saddle or held point that leads on from it, so it's left out, and the path starts from the separate reactants.", "net_reaction": {"about": "That bond's reaction with the neutral reagent, between separate molecules in the continuum with no explicit water, each at 1 mol/L but for water, which is pure. Against eight measured equilibria, ωB97M-V's net reactions are 28 kJ/mol (109%) too favourable for the four in which HF replaces a borate's OH, and 6 (47%) off on average for the rest.", "smiles": "O + [SiH3]O[SiH]([SiH3])O[SiH3] >> O[SiH](O[SiH3])O[SiH3] + [SiH4]", "free_energy_at_25_C_kJ_per_mol": {"ωB97M-V": -132.9, "PBE0-D3(BJ)": -111.3, "r²SCAN-D4": -126.8, "LC-ωPBE-D3(BJ)": -117.4, "CCSD(T)": -127.8, "ωB97M-V in C-PCM": -136.9}, "energy_without_thermal_terms_by_ωB97M-V_kJ_per_mol": -119.0}, "starts_in_the_search": 8684, "series": ["SiH–SiH₃, with SiH₃ or OSiH₃ on the centre, in which what changes is the number of OSiH₃ groups on the centre", "SiH(OSiH₃)₂–SiH₃ with each etchant"], "structures_ang": {"the separate cluster": ["Si -0.130 -2.521 0.706", "O -0.187 -1.541 -0.617", "Si -0.222 -0.019 -1.230", "Si -2.047 1.151 -0.322", "O 1.175 0.759 -0.861", "Si 2.127 1.476 0.278", "H 1.213 -2.439 1.330", "H -1.158 -2.097 1.688", "H -0.397 -3.907 0.261", "H -0.267 -0.149 -2.703", "H -3.322 0.463 -0.657", "H -2.097 2.537 -0.858", "H -1.918 1.218 1.158", "H 3.106 2.340 -0.419", "H 1.288 2.294 1.187", "H 2.836 0.436 1.060"], "saddle 1": ["Si -1.460 -0.544 3.778", "O -1.130 -0.972 2.226", "Si -0.561 -0.244 0.831", "O 0.563 0.821 1.411", "Si 1.506 2.098 0.988", "Si -2.395 0.837 -0.136", "O 0.237 0.605 -1.517", "O -0.815 -1.456 -2.982", "O 1.704 -2.731 -2.649", "O 2.433 -0.299 -2.024", "H -2.150 0.771 3.823", "H -0.211 -0.454 4.574", "H -2.341 -1.581 4.366", "H 0.050 -1.373 0.108", "H 0.748 3.099 0.200", "H 1.957 2.730 2.253", "H 2.698 1.658 0.227", "H -2.888 0.122 -1.342", "H -2.066 2.236 -0.516", "H -3.537 0.905 0.823", "H 0.174 1.511 -1.849", "H -0.541 -0.648 -2.478", "H -0.012 -2.018 -2.933", "H 2.044 -1.821 -2.355", "H 1.685 -3.267 -1.843", "H 1.315 0.212 -1.745", "H 2.992 -0.197 -1.241"], "intermediate 1": ["Si -2.204 -0.264 -2.468", "O -1.511 -0.311 -0.986", "Si 0.149 0.238 -0.543", "O 1.858 0.792 -0.094", "Si 2.749 1.960 -0.806", "Si -0.544 1.270 1.452", "O -2.979 -1.615 0.888", "O -0.533 -2.846 1.544", "O 3.021 -0.554 1.973", "O 0.678 -1.380 -0.521", "H -1.357 -0.923 -3.500", "H -3.508 -0.972 -2.403", "H -2.454 1.133 -2.919", "H 0.260 1.002 -1.828", "H 2.034 3.267 -0.835", "H 4.009 2.138 -0.039", "H 3.101 1.616 -2.212", "H -1.997 1.185 1.783", "H 0.191 0.712 2.625", "H -0.210 2.726 1.415", "H -2.474 -1.097 0.209", "H -0.052 -2.386 0.822", "H -1.443 -2.490 1.453", "H 2.595 -0.043 1.240", "H 2.291 -0.761 2.574", "H 1.628 -1.443 -0.341", "H -3.301 -0.953 1.517"], "saddle 2": ["Si 1.068 2.295 0.096", "O 1.014 0.767 -0.514", "Si -0.257 -0.264 -0.952", "O -1.450 0.869 -1.092", "Si -3.099 0.896 -1.067", "Si -2.123 -2.279 -2.021", "O 0.660 -0.305 2.893", "O 3.456 -0.617 -0.120", "O -0.258 -1.163 0.456", "O 3.386 -0.180 2.649", "H 0.728 3.296 -0.946", "H 0.133 2.457 1.238", "H 2.452 2.540 0.566", "H 0.334 -0.825 -2.177", "H -3.467 2.325 -0.905", "H -3.688 0.397 -2.331", "H -3.642 0.128 0.078", "H -1.358 -3.594 -2.111", "H -2.154 -1.936 -3.502", "H -3.532 -2.836 -1.874", "H 0.245 0.554 3.065", "H 3.508 -0.494 0.855", "H 2.626 -0.156 -0.356", "H 0.303 -0.591 2.018", "H -0.948 -1.844 0.468", "H 2.402 -0.175 2.768", "H 3.662 0.734 2.815"], "intermediate 2": ["Si 3.635 -0.292 -0.059", "O 2.341 -0.827 0.808", "Si 0.898 -1.583 0.840", "O 0.300 -1.647 -0.675", "Si -0.816 -1.215 -1.805", "Si 0.903 2.343 -1.291", "O -0.124 -0.824 1.861", "O -0.654 1.716 1.589", "O -3.277 1.178 0.749", "O -2.814 -1.442 1.477", "H 3.545 -0.754 -1.464", "H 3.691 1.185 -0.007", "H 4.861 -0.851 0.562", "H 1.068 -2.955 1.337", "H -1.866 -2.263 -1.862", "H -0.146 -1.130 -3.121", "H -1.440 0.082 -1.463", "H 2.087 3.233 -1.678", "H -0.018 2.776 -2.436", "H 1.416 1.071 -1.962", "H -0.284 0.175 1.771", "H -1.868 -1.319 1.719", "H -0.149 1.988 0.760", "H -3.246 1.198 -0.220", "H -1.591 1.640 1.288", "H -3.255 -1.706 2.299", "H -3.197 0.221 0.981"], "saddle 3": ["Si -0.495 2.330 -2.092", "O -1.306 1.491 -0.929", "Si -1.582 0.035 -0.239", "O -1.506 -1.130 -1.386", "Si -0.595 -2.290 -2.120", "Si -0.021 -3.145 1.843", "O 2.204 2.902 1.048", "O 0.271 1.772 2.627", "O -0.459 -0.225 0.909", "O 2.105 0.359 -0.198", "H 0.438 3.284 -1.449", "H 0.259 1.399 -2.966", "H -1.482 3.082 -2.903", "H -2.953 0.054 0.292", "H -1.306 -3.586 -2.032", "H 0.732 -2.401 -1.471", "H -0.420 -1.919 -3.545", "H -0.407 -3.614 3.235", "H 1.389 -3.706 1.779", "H -0.738 -4.204 1.023", "H 1.784 3.521 0.432", "H 1.471 2.597 1.640", "H -0.525 2.290 2.819", "H -0.037 1.038 2.037", "H -0.311 -1.285 1.290", "H 1.248 0.090 0.192", "H 2.242 1.261 0.164"], "the products' complex": ["Si -2.125 -0.049 1.682", "O -0.572 -0.465 1.356", "Si 0.890 0.123 0.849", "O 1.041 1.622 1.535", "Si 0.650 3.208 1.365", "Si -0.850 -3.415 -0.083", "O 1.006 0.172 -0.736", "O -1.299 0.537 -2.031", "O 2.072 -1.757 -2.218", "O 2.144 2.277 -1.902", "H -3.028 -0.581 0.635", "H -2.513 -0.625 2.993", "H -2.263 1.429 1.738", "H 1.908 -0.725 1.499", "H -0.039 3.667 2.596", "H 1.884 4.009 1.177", "H -0.250 3.412 0.203", "H -0.990 -4.760 -0.699", "H 0.576 -3.189 0.250", "H -1.323 -2.395 -1.046", "H -0.440 0.385 -1.542", "H 1.712 1.492 -1.459", "H -1.787 -0.292 -1.919", "H 2.190 -2.523 -1.638", "H -1.673 -3.369 1.150", "H 1.669 -1.055 -1.629", "H 1.410 2.867 -2.125"]}, "run_times": ["search by a learned potential (OrbMol-v2) plus a model of solvation (27 atoms): 641 s on 32 vCPUs (AMD EPYC).", "convergence of saddles, with the descents to their ends, by B3LYP-D4 in C-PCM water, in PySCF, 4 runs (27 atoms): 631 to 1,407 s each on 8 vCPUs (AMD EPYC, Intel Xeon).", "relaxation of the lowest candidates by B3LYP-D4 in C-PCM water, in PySCF, 5 runs (27 atoms): 160 to 557 s each on 8 vCPUs (AMD EPYC, Intel Xeon).", "vibrations by B3LYP-D4 in C-PCM water, in PySCF, 9 runs (14 to 27 atoms): 137 to 1,127 s each on 16 vCPUs (AMD EPYC).", "search by a learned potential (OrbMol-v2) plus a model of solvation, 3 runs (11 to 16 atoms): 121 to 298 s each on 16 vCPUs (AMD EPYC).", "relaxation of the lowest candidates by B3LYP-D4 in C-PCM water, in PySCF, 5 runs (3 to 16 atoms): 15 to 212 s each on 4 vCPUs (AMD EPYC).", "vibrations by B3LYP-D4 in C-PCM water, in PySCF, 3 runs (3 to 11 atoms): 7 to 101 s each on 4 vCPUs (AMD EPYC).", "search by a learned potential (OrbMol-v2) plus a model of solvation, 2 runs (3 to 5 atoms): 10 to 16 s each on 4 vCPUs (AMD EPYC).", "def2-TZVPD single points in PySCF, in four functionals in SMD water, and in ωB97M-V also in C-PCM and a vacuum, 12 runs (3 to 27 atoms): 18 to 1,116 s each on 4 vCPUs (AMD EPYC, Intel Xeon)."]}